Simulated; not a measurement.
{"property": "core-level binding energies and their shifts (XPS)", "surface": "bare monoclinic HfO₂(-111)", "species": "SiI4 (silicon tetraiodide), after a reaction on the surface. It is split into I3Si (bonded to the surface's Hf and O) and I (bonded to the surface's Hf). Within the adsorbate 1 I–Si bond opened.", "structure_from": "r²SCAN+rVV10 in our DFT code relaxed it, after a search with a learned potential. That search was for the whole adsorbate and met this product on the way, so other products may lie lower, and the barrier to it wasn't calculated. In that functional it lies at -3.31 eV from the clean slab and the free adsorbate.", "series": ["Core levels of the products of the adsorption of the compounds SiX4 on bare monoclinic HfO₂(-111), changing the ligands", "Core levels of the products of the adsorption of the compounds MI4 on bare monoclinic HfO₂(-111), changing the central atom M", "Core levels of the products of the adsorption of SiI4 on bare oxides, changing the oxide", "Core levels of the products of the adsorption of SiI4 on monoclinic HfO₂(-111), changing how the surface is ended"], "slab": "The slab was cut from the bulk crystal, with 3 trilayers, of which the lowest is held. Its back is bare and relaxed. Here its cell has 72 O, 36 Hf, Si and 4 I in all, on 1.31 nm², which makes 0.76 of the added species per nm².", "definition": "A binding energy is the energy that takes one electron out of that atom's core shell, with the other electrons relaxed and the nuclei held, as in the main line of an X-ray photoelectron spectrum (XPS). It counts from the clean face's vacuum level, with the substrate's own lines held where they are on the clean face, as spectra are aligned in practice. A measured spectrum counts from the sample's Fermi level, and so lies several eV lower, so it's the distances between the lines here, the substrate's included, that compare with one. A shift is this line less the other, so that a positive one is a higher binding energy. Its initial-state part is the change in the depth of the shell's Kohn–Sham level without a hole, and its final-state part is the rest, which is negative where the hole is better screened. Satellites, multiplets and vibrations are left out.", "method": "Plane-wave PAW DFT in VASP 6.6.1, in r²SCAN, HSE06 and PBEsol, all on that one structure, with a cutoff of 450 eV, real-space projectors, Gaussian smearing of 0.05 eV, the Γ point, and the Coulomb kernel cut off across the vacuum. The PAW files are O, Hf_sv_GW, Si_GW and I. Each energy is the difference of two self-consistent total energies, with and without the hole (ΔSCF). The hole is spherical and has no spin, and the rest of the core is frozen. The runs have no spin. The electron leaves the slab. Our own classical correction turns the thin slab, with a hole in every cell, into a thick solid with one hole. It treats the hole as a charge in a layered dielectric (after Komsa and Pasquarello, Phys. Rev. Lett. 110, 095505, 2013), whose permittivity is the slab's own answer to a field in r²SCAN. With a hole the bands' fillings are held, with few or no empty bands, so VASP's warnings of too few bands and of their order are expected. The energy is minimised until a step gains under 3 meV, or for at most 16 steps (twice, if those still gain over 30), in PBEsol from the ground state's orbitals, and then in each other functional from the last one's. That aims at the state which grows out of the ground state, though where the hole pulls an empty level down, electrons can drift into it. Charges are Bader's, from critic2, and count the hole's own. They're only a rough guide to a shift, since a hole makes its atom's basin swell, and the border between two atoms of one element moves easily. So a species' gain of Bader electrons overstates what the hole draws from the slab, most of all where its atom is bonded to the surface. A bond here is a distance within about 0.4 Å of the sum of two covalent radii.", "scale": "The calculation gives only differences, so each functional is made to match one measured line of each element, which no shift depends on: Si 2p3/2 at 107.1 eV in SiH4 gas (our estimate from the 107.3 eV that Ozaki et al., 2016 give for Si 2p, which we take for the doublet's centre); I 3d5/2 at 627.56 eV in HI gas (as given by Beach, 1985); Hf 4f7/2 at 14.2 eV from the Fermi level in hafnium (as given by the X-Ray Data Booklet), with HSE06 made to match r²SCAN on HfCl4 gas instead; O 1s at 539.9 eV in H2O gas (as given by Ozaki et al., 2016). ", "known_errors": "Our lab check was on OH, water and small molecules on oxides, half of them on TiO₂. r²SCAN missed 14 measured shifts between two lines of one element in one sample by 0.30 eV on average, or 11% of their mean size (HSE06 by 0.31 eV and PBEsol by 0.29 eV), and by 1.1 at most, and had the right sign in 14 of the 14 of 0.2 eV or more. It missed 4 distances between lines of unlike elements by 0.34 eV on average, or 0.16% (HSE06 by 0.26 eV and PBEsol by 0.53 eV), and by 0.5 at most. That met our own marks. It had no case like this one, with such a species on this sort of substrate, so these values' errors may be larger. A transition metal's own line in a compound is less sure: r²SCAN missed 6 measured shifts of Ti, Cr, Fe and Co between gases by 0.45 eV on average, or 18% (HSE06 by 0.30 eV). The scale of Hf is set in a metallic crystal, and carries over to other materials less well. On such scales r²SCAN's binding energies of gases were off from measurements by -0.1 to +0.1 eV for Sn, -1.2 to -0.3 eV for Ti, -1.1 to -0.3 eV for Cr, +0.3 to +0.4 eV for Fe and +0.2 to +0.9 eV for Co (at most 0.3%), and no other element was tested. A distance between such a line and another element's has that error too, and shifts between like compounds should be surer. On the molecules by which we chose the PAW files, r²SCAN's shifts differed on average from those of all-electron PySCF, whose whole core relaxes, by 0.18 eV for Si (7%; 6 molecules; 0.11 eV in the final-state part alone), 0.05 eV for I (1%; 3 molecules; 0.32 eV in the final-state part alone), 0.04 eV for Hf (2%; 3 molecules; 0.25 eV in the final-state part alone) and 0.03 eV for O (2%; 8 molecules; 0.05 eV in the final-state part alone). In tests on a few insulators and semiconductors, a line moved by 0.03 eV on average and 0.16 at most with the holes twice as far apart, at the same coverage (21 holes, in PBEsol); by 0.03 eV on average and 0.10 at most with a thicker slab (9 holes, in PBEsol); by 0.01 eV on average and 0.08 at most with a finer k-mesh (15 holes, in PBEsol); by 0.03 eV on average and 0.13 at most with a cutoff of 600 eV and exact projectors (9 holes, in r²SCAN). Between our thin slabs of one compound, the distance of the substrate's own lines from each other varies by up to about 0.4 eV (0.7 in SrTiO₃). No shift of a surface species from a free molecule was checked against measurements, and such a one also has the error of the face's vacuum level. The lines are for this coverage, and include the field of the species in the other cells. In three PBEsol tests outside metals, a quarter of the coverage moved a line by 0.14 to 0.37 eV, or 14 to 27% of the species' change to the vacuum level. A line also depends on its structure: bonds 0.02 Å shorter moved one molecule's Hf 4f by 0.22 eV.", "substrate": {"about": "Its own lines are of a hole on one atom near the clean slab's middle, which is only 4 Å under its outermost atoms, moved by their initial-state shifts to the mean of that element's atoms there.", "binding_energy_eV": {"Hf 4f7/2": {"r²SCAN": 21.57, "HSE06": 21.54, "PBEsol": 21.24}, "O 1s": {"r²SCAN": 535.48, "HSE06": 535.48, "PBEsol": 535.65}}, "standard_deviation_of_those_atoms'_levels_in_r²SCAN_eV": {"Hf": 0.1, "O": 0.33}, "electronic_permittivity_in_the_slab's_middle_in_r²SCAN": 4.5, "change_of_the_vacuum_level_from_the_clean_face's_in_r²SCAN_eV": -0.03}, "lines": [{"line": "Si 2p3/2", "atom": "Si1", "which_is": "Si in I3Si, bonded to 3 I, and to O of the surface", "atoms_like_it_with_itself": 1, "bond_lengths_ang": {"I": [2.42, 2.46, 2.48], "surface O": [1.6]}, "height_over_the_clean_face's_outermost_heavy_atom_ang": 1.7, "binding_energy_eV": {"r²SCAN": 108.1, "HSE06": 108.23, "PBEsol": 107.97}, "shifts": [{"from": "free SiI4's Si bonded to 4 I", "eV": {"r²SCAN": -0.69, "HSE06": -0.67, "PBEsol": -0.74}, "initial-state_part_in_r²SCAN_eV": 0.0, "final-state_part_in_r²SCAN_eV": -0.69}], "in_r²SCAN": {"bader_charge_without_and_with_the_hole_e": [2.35, 1.23], "species'_gain_of_bader_electrons_with_the_hole": 0.3, "correction_for_the_hole's_images_already_included_eV": 2.68}}, {"line": "I 3d5/2", "atom": "I2", "which_is": "I, bonded to 2 Hf of the surface", "atoms_like_it_with_itself": 1, "bond_lengths_ang": {"surface Hf": [2.94, 3.51]}, "height_over_the_clean_face's_outermost_heavy_atom_ang": 1.4, "binding_energy_eV": {"r²SCAN": 623.95, "HSE06": 623.97, "PBEsol": 624.04}, "shifts": [{"from": "free SiI4's I bonded to Si", "eV": {"r²SCAN": -2.56, "HSE06": -2.57, "PBEsol": -2.47}, "initial-state_part_in_r²SCAN_eV": -1.46, "final-state_part_in_r²SCAN_eV": -1.1}], "in_r²SCAN": {"bader_charge_without_and_with_the_hole_e": [-0.64, 0.07], "species'_gain_of_bader_electrons_with_the_hole": 0.25, "correction_for_the_hole's_images_already_included_eV": 2.52}}, {"line": "I 3d5/2", "atom": "I3", "which_is": "I in I3Si, bonded to Si, and to Hf of the surface", "atoms_like_it_with_itself": 2, "bond_lengths_ang": {"Si": [2.48], "surface Hf": [3.39]}, "height_over_the_clean_face's_outermost_heavy_atom_ang": 2.0, "binding_energy_eV": {"r²SCAN": 625.97, "HSE06": 626.0, "PBEsol": 625.94}, "shifts": [{"from": "free SiI4's I bonded to Si", "eV": {"r²SCAN": -0.55, "HSE06": -0.53, "PBEsol": -0.57}, "initial-state_part_in_r²SCAN_eV": 0.44, "final-state_part_in_r²SCAN_eV": -0.99}], "in_r²SCAN": {"bader_charge_without_and_with_the_hole_e": [-0.49, 0.11], "species'_gain_of_bader_electrons_with_the_hole": 0.17, "correction_for_the_hole's_images_already_included_eV": 2.68}}, {"line": "I 3d5/2", "atom": "I4", "which_is": "I in I3Si, bonded to Si", "atoms_like_it_with_itself": 1, "bond_lengths_ang": {"Si": [2.42]}, "height_over_the_clean_face's_outermost_heavy_atom_ang": 3.0, "binding_energy_eV": {"r²SCAN": 625.93, "HSE06": 625.96, "PBEsol": 625.91}, "shifts": [{"from": "free SiI4's I bonded to Si", "eV": {"r²SCAN": -0.59, "HSE06": -0.57, "PBEsol": -0.6}, "initial-state_part_in_r²SCAN_eV": 0.23, "final-state_part_in_r²SCAN_eV": -0.82}], "in_r²SCAN": {"bader_charge_without_and_with_the_hole_e": [-0.49, 0.13], "species'_gain_of_bader_electrons_with_the_hole": 0.16, "correction_for_the_hole's_images_already_included_eV": 2.77}}, {"line": "Hf 4f7/2", "atom": "Hf5", "which_is": "surface Hf bonded to 6 O, and to I of the species", "atoms_like_it_with_itself": 4, "bond_lengths_ang": {"O": [2.07, 2.12, 2.14, 2.16, 2.18, 2.21], "species I": [2.94]}, "height_over_the_clean_face's_outermost_heavy_atom_ang": -1.3, "binding_energy_eV": {"r²SCAN": 21.5, "HSE06": 21.48, "PBEsol": 21.16}, "shifts": [{"from": "the substrate's own line", "eV": {"r²SCAN": -0.07, "HSE06": -0.06, "PBEsol": -0.08}, "initial-state_part_in_r²SCAN_eV": 0.02, "final-state_part_in_r²SCAN_eV": -0.09}], "in_r²SCAN": {"bader_charge_without_and_with_the_hole_e": [2.58, 2.65], "range_of_the_like_atoms'_initial-state_shifts_from_this_one_eV": [-0.24, 0.31], "correction_for_the_hole's_images_already_included_eV": 2.36}}, {"line": "O 1s", "atom": "O6", "which_is": "surface O bonded to 2 Hf, and to Si of the species", "atoms_like_it_with_itself": 1, "bond_lengths_ang": {"Hf": [2.21, 2.27], "species Si": [1.6]}, "height_over_the_clean_face's_outermost_heavy_atom_ang": 0.1, "binding_energy_eV": {"r²SCAN": 536.79, "HSE06": 536.77, "PBEsol": 536.85}, "shifts": [{"from": "the substrate's own line", "eV": {"r²SCAN": 1.31, "HSE06": 1.29, "PBEsol": 1.2}, "initial-state_part_in_r²SCAN_eV": 0.86, "final-state_part_in_r²SCAN_eV": 0.45}], "in_r²SCAN": {"bader_charge_without_and_with_the_hole_e": [-1.52, -0.9], "correction_for_the_hole's_images_already_included_eV": 2.54}}], "agreement_of_the_functionals": {"shifts_whose_sign_they_agree_on": 5, "shifts_whose_sign_they_disagree_on": 0, "other_shifts_within_0.1_eV_of_zero_in_one_or_more": 1, "their_mean_span": "0.06 eV, or 6% of the shifts' mean size"}, "clean_face's_top_atoms'_binding_energies_in_r²SCAN_eV": ["O bonded to 2 Hf, 0.0 Å deep: 534.35", "Hf bonded to 6 O, 1.4 Å deep: 21.67", "O bonded to 3 Hf, 0.5 Å deep: 535.17", "Hf bonded to 7 O, 1.4 Å deep: 21.33", "O bonded to 4 Hf, 2.2 Å deep: 535.37", "O bonded to 3 Hf, 1.0 Å deep: 535.04", "O bonded to 3 Hf, 2.5 Å deep: 535.28"], "structure": {"about": "In Å, with z along the outward normal. The atoms with lines are numbered, and the rest of the species and the slab's nearest atoms follow.", "cell_ang": [[11.87, 0.0, 0.0], [-4.945, 11.033, 0.0], [0.0, 0.0, 22.0]], "atoms": ["Si1 0.00 0.00 0.00", "I2 2.20 4.51 -0.26", "I3 -0.88 -2.29 0.37", "I4 2.01 0.26 1.31", "Hf5 1.82 3.52 -3.00", "O6 0.20 0.34 -1.55", "I -1.75 1.59 0.69", "O -0.13 2.95 -2.62", "O 3.03 5.07 -3.80", "O 2.18 1.50 -3.60", "O 3.86 3.00 -2.47", "O 0.60 5.32 -3.13", "O 1.42 3.42 -5.17", "Hf 1.33 -0.46 -3.28", "Hf -1.51 1.38 -2.64", "O -0.45 0.53 -4.11", "O 0.05 -2.01 -2.89", "O -2.57 -0.51 -2.24", "O 3.06 -0.52 -2.15", "Hf 2.56 1.62 -5.70", "Hf 4.84 4.99 -2.53", "Hf -1.98 -2.60 -2.82", "Hf -1.34 4.75 -2.89", "Hf 2.72 5.03 -5.93", "O -2.57 3.21 -2.20", "Hf 1.89 6.94 -3.11", "O -3.16 -4.12 -2.18", "Hf 4.30 1.04 -2.86", "O 3.84 3.18 -5.87"]}, "run_times": ["the ground state of a slab in VASP, in PBEsol and then r²SCAN and then HSE06, with its answer to a field (113 atoms): 4,211 s on 16 vCPUs (Intel Xeon).", "a core hole of a slab in VASP, in PBEsol and then r²SCAN and then HSE06, 6 runs (113 atoms): 1,379 to 2,234 s each on 16 vCPUs (AMD EPYC, Intel Xeon)."]}